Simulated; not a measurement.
{"formula": "Sc5ZrAs6", "space_group": "C2/m", "property": "orbital make-up of the electronic states", "method": {"name": "r²SCAN, with Löwdin's projections of the states", "program": "our DFT code", "known_error": "In our tests on 61 crystals, our DFT code and VASP agreed within 0.05 eV on a centre and 1 point on a share nine times in ten, but another choice of orbitals often changes a share by 10 to 60% of itself, and typically moves a centre by 0.1 eV, or by 0.3 for an early metal's d and 0.7 for a metal's p."}, "notes": ["Our DFT code projects the states on free atoms' orbitals, made orthogonal by Löwdin's method, and our own script averages over energy, so counts and shares are approximate.", "A shell's centre is the mean energy of the middle 80% of its filled states, over all its element's atoms, and its marks are the means around their 10% and 90% points. Its count includes its share of the bonds, so a formally empty shell has one too.", "Energies are from the Fermi level, and states are counted down to −17 eV. A shell may have gaps between its marks, so its centre is a mean and needn't be a level. Weight in a distant band can pull a mark far out, and the centre too.", "Densities of states are of both spins, and are converged to about 5%, except beside narrow peaks and in dips. Those at the Fermi level are averaged over about 0.1 eV, so beside a steep edge they take in its tail.", "The rest of the states lies in shells that aren't named, such as most elements' outer s, or in no orbital, as between the atoms. Most metals' empty p shells aren't projected on, so their neighbours' counts and shares take in part of that weight.", "The d shell of Sc is wide enough to take in part of the neighbours' states, so its weight in the filled states and at the Fermi level can be too high."], "values": {"filled_shells": {"Sc 3d": {"electrons_per_atom": 1.8, "centre_eV": null, "lower_mark_eV": null, "upper_mark_eV": -1.2}, "Zr 4d": {"electrons_per_atom": 2.9, "centre_eV": null, "lower_mark_eV": null, "upper_mark_eV": -1.2}, "As 4s": {"electrons_per_atom": 1.6, "centre_eV": -11.2, "lower_mark_eV": -11.9, "upper_mark_eV": -10.2}, "As 4p": {"electrons_per_atom": 4.0, "centre_eV": -3.15, "lower_mark_eV": -4.7, "upper_mark_eV": -1.8}}, "states_at_the_fermi_level_per_eV_per_atom": 0.19, "mean_states_per_eV_per_atom_in_ranges_from_the_fermi_level": {"−1.5 to 0 eV": 0.15, "−0.3 to 0 eV": 0.16, "0 to 0.3 eV": 0.24, "0 to 1.5 eV": 0.51}, "shares_at_the_fermi_level_percent": {"Sc 3d": 56, "Zr 4d": 21, "As 4p": 18, "the rest": 5}, "states_at_the_fermi_level_per_eV_per_atom_of_its_element": {"Sc 3d": 0.26, "Zr 4d": 0.47, "As 4s": 0.001, "As 4p": 0.069}}, "structure": {"cell": {"a": 6.698, "b": 11.593, "c": 6.694, "beta": 109.48}, "sites": [["Sc", "2a", 0, 0, 0], ["Sc", "4g", 0, 0.3334, 0], ["Sc", "4h", 0, 0.1667, 0.5], ["Zr", "2d", 0, 0.5, 0.5], ["As", "4i", 0.2499, 0, 0.75], ["As", "8j", 0.2499, 0.1667, 0.2497]], "relaxed_in": "r²SCAN", "starting_structure": "a calculated one from the Alexandria database"}, "ground_state": {"method": "r²SCAN", "program": "our DFT code", "energy_above_hull_meV_per_atom": 0, "magnetic_order": "none"}, "notes_on_the_results": {"notes": ["Part of Sc 3d lies far down, among the s bands, which pull its lower mark down to −7.8 eV, and can pull its centre too, which comes out at −2.87 eV, so neither is given as a value.", "Part of Zr 4d lies far down, among the s bands, which pull its lower mark down to −8.2 eV, and can pull its centre too, which comes out at −3.31 eV, so neither is given as a value.", "Within 1.5 eV of the Fermi level the density of states, per eV and atom and averaged over about 0.1 eV, is highest (0.97) at the upper end of that range. Within 1.5 eV of the Fermi level it is lowest (0.11) at −0.80 eV."]}, "run_times": {"this_property": ["Our DFT code, r²SCAN single point with density of states (12 atoms, 294 k-points, 1,584-point k-mesh for the density of states): 72 s on 16 vCPUs (AMD EPYC)."]}}